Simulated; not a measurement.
{"formula": "Li2PO2N", "space_group": "Cmc2_1", "property": "Raman spectrum", "method": {"name": "harmonic modes at Γ, from force constants, Born charges and Raman tensors by perturbation theory in r²SCAN, with Placzek's formula for a powder's areas at 532 nm and 300 K, off resonance", "program": "The DFT code, with our own scripts for the modes, their symmetries and their areas", "known_error": "In our tests on 40 insulators, half of 110 measured Raman lines were met within 1.4%, and nine in ten within 7%; the line of largest area was the one that is measured strongest in 8 of 10 crystals (whose spectra we took from memory), and no efficiency was set against a measured one."}, "notes": ["Strongest means of largest area. Widths aren't calculated, and a narrow line may stand taller.", "Only a few kinds of bond are examined in naming a mode's motion, so it may also stretch others.", "Stability away from Γ wasn't calculated.", "The remaining notes are on the crystal's structure and ground state.", "The gap in r²SCAN is typically 20 to 30% too narrow, by our tests."], "caution": "Some of these results are doubtful; see the notes after them.", "values": {"lines_allowed_by_symmetry": 33, "strongest_line_cm-1": 688, "strongest_line_percent_of_area": 24, "strongest_line_efficiency_1e-9_per_cm_per_sr": 24, "total_efficiency_1e-9_per_cm_per_sr": 100, "lines": [{"frequency_cm-1": 203, "symmetry": "A2", "area_percent_of_strongest": 5, "kinetic_energy_and_motion": "O 64%, P 16%"}, {"frequency_cm-1": 253, "symmetry": "A1", "area_percent_of_strongest": 10, "kinetic_energy_and_motion": "O 49%, P 19%, Li 18%"}, {"frequency_cm-1": 260, "symmetry": "B1", "area_percent_of_strongest": "<1", "kinetic_energy_and_motion": "O 67%, N 26%"}, {"frequency_cm-1": 263, "symmetry": "A2", "area_percent_of_strongest": "<1", "kinetic_energy_and_motion": "O 69%, N 24%"}, {"frequency_cm-1": 342, "symmetry": "B1", "area_percent_of_strongest": 8, "kinetic_energy_and_motion": "Li 52%, O 47%"}, {"frequency_cm-1": 349, "symmetry": "A1", "area_percent_of_strongest": 10, "kinetic_energy_and_motion": "Li 84%"}, {"frequency_cm-1": 362, "symmetry": "A2", "area_percent_of_strongest": "<1", "kinetic_energy_and_motion": "Li 87%"}, {"frequency_cm-1": 367, "symmetry": "B2", "area_percent_of_strongest": 15, "kinetic_energy_and_motion": "O 74%"}, {"frequency_cm-1": 391, "symmetry": "B1", "area_percent_of_strongest": 1, "kinetic_energy_and_motion": "O 53%, Li 46%"}, {"frequency_cm-1": 397, "symmetry": "A2", "area_percent_of_strongest": 31, "kinetic_energy_and_motion": "Li 56%, P 16%, O 16%"}, {"frequency_cm-1": 403, "symmetry": "B2", "area_percent_of_strongest": 7, "kinetic_energy_and_motion": "Li 66%, O 18%"}, {"frequency_cm-1": 420, "symmetry": "A2", "area_percent_of_strongest": "<1", "kinetic_energy_and_motion": "Li 75%, O 23%"}, {"frequency_cm-1": 432, "symmetry": "B2", "area_percent_of_strongest": "<1", "kinetic_energy_and_motion": "Li 91%"}, {"frequency_cm-1": 445, "symmetry": "B1", "area_percent_of_strongest": 1, "kinetic_energy_and_motion": "Li 81%"}, {"frequency_cm-1": 453, "symmetry": "B2", "area_percent_of_strongest": 3, "kinetic_energy_and_motion": "Li 86%"}, {"frequency_cm-1": 453, "symmetry": "A1", "area_percent_of_strongest": 5, "kinetic_energy_and_motion": "Li 71%, O 21%"}, {"frequency_cm-1": 456, "symmetry": "A1", "area_percent_of_strongest": 47, "kinetic_energy_and_motion": "Li 47%, O 33%"}, {"frequency_cm-1": 481, "symmetry": "B1", "area_percent_of_strongest": 1, "kinetic_energy_and_motion": "Li 98%"}, {"frequency_cm-1": 486, "symmetry": "A1", "area_percent_of_strongest": 5, "kinetic_energy_and_motion": "Li 63%, O 25%"}, {"frequency_cm-1": 502, "symmetry": "A2", "area_percent_of_strongest": "<1", "kinetic_energy_and_motion": "N 53%, O 25%, Li 22%"}, {"frequency_cm-1": 517, "symmetry": "A2", "area_percent_of_strongest": 6, "kinetic_energy_and_motion": "Li 44%, O 36%, P 18%"}, {"frequency_cm-1": 527, "symmetry": "B2", "area_percent_of_strongest": 2, "kinetic_energy_and_motion": "O 59%, Li 25%"}, {"frequency_cm-1": 592, "symmetry": "A1", "area_percent_of_strongest": 7, "kinetic_energy_and_motion": "O 50%, P 37%"}, {"frequency_cm-1": 605, "symmetry": "B1", "area_percent_of_strongest": 8, "kinetic_energy_and_motion": "N 54%, O 25%, P 18%"}, {"frequency_cm-1": 668, "symmetry": "B2", "area_percent_of_strongest": 3, "kinetic_energy_and_motion": "P 39%, N 31%, O 23%"}, {"frequency_cm-1": 688, "symmetry": "A1", "area_percent_of_strongest": 100, "kinetic_energy_and_motion": "N 59%, P 24%, O 17%"}, {"frequency_cm-1": 849, "symmetry": "B2", "area_percent_of_strongest": "<1", "kinetic_energy_and_motion": "P 53%, N 45%; stretches P–N"}, {"frequency_cm-1": 928, "symmetry": "B2", "area_percent_of_strongest": "<1", "kinetic_energy_and_motion": "O 76%, P 22%; stretches P–O"}, {"frequency_cm-1": 1006, "symmetry": "A2", "area_percent_of_strongest": 26, "kinetic_energy_and_motion": "O 57%, P 42%; stretches P–O"}, {"frequency_cm-1": 1007, "symmetry": "B1", "area_percent_of_strongest": 16, "kinetic_energy_and_motion": "O 58%, P 42%; stretches P–O"}, {"frequency_cm-1": 1015, "symmetry": "A1", "area_percent_of_strongest": 89, "kinetic_energy_and_motion": "O 66%, P 34%; stretches P–O"}, {"frequency_cm-1": 1046, "symmetry": "A1", "area_percent_of_strongest": 3, "kinetic_energy_and_motion": "N 84%, P 15%; stretches P–N"}, {"frequency_cm-1": 1107, "symmetry": "B2", "area_percent_of_strongest": "<1", "kinetic_energy_and_motion": "N 86%; stretches P–N"}], "optical_modes_by_where_symmetry_allows_them": {"Raman": "8A2", "Raman and infrared": "9A1 + 7B1 + 9B2"}, "mean_electronic_permittivity": 2.85}, "structure": {"cell": {"a": 9.012, "b": 5.384, "c": 4.701}, "sites": [["Li", "8b", 0.1663, 0.1585, 0], ["P", "4a", 0, 0.3448, 0.498], ["O", "8b", 0.1397, 0.1931, 0.4158], ["N", "4a", 0, 0.385, 0.8423]], "relaxed_in": "r²SCAN", "starting_structure": "a calculated one from the Materials Project"}, "ground_state": {"method": "r²SCAN", "program": "dft", "energy_above_hull_meV_per_atom": 0, "magnetic_order": "none"}, "notes_on_the_results": {"notes": ["The line at 1015 cm⁻¹ is 89% as strong as the strongest, so a small error could make them change places.", "In the vibration at 688 cm⁻¹, with the largest move of an atom taken as 0.1 Å, the first-order changes of length include +0.06 to +0.08 Å for P–N (1.63 Å long), −0.02 to 0.00 Å for Li–O (1.95 to 1.98 Å long, and changing most at 1.95) and −0.07 Å for Li–N (2.07 Å long).", "Polar modes are given at their transverse frequencies, with only the Raman area that is scattered within about 15 cm⁻¹ of those. Their longitudinal and oblique waves scatter at other frequencies, up to 1188 cm⁻¹, and are left out of the lines, the total and the shares."]}, "run_times": {"this_property": ["r²SCAN DFPT Γ-point phonons, permittivity and Born charges with their ground state (12 atoms, 96 k-points, further k-points of its own for the field's response): 19 s on 16 vCPUs (AMD EPYC).", "r²SCAN DFPT Raman tensors and χ⁽²⁾ with their ground state (12 atoms, 36 k-points, 80-point k-mesh for the density and further k-points of its own for the field's response): 21 s on 16 vCPUs (AMD EPYC).", "Together these used 11 vCPU-minutes."]}}